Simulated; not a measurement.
{"formula": "Ag2Zr(SeO3)2F2", "space_group": "Cmce", "property": "refractive index and optical absorption", "method": {"name": "r²SCAN by independent particles, moved to HSE06's gap, without excitons, local fields, phonons or spin–orbit coupling", "program": "dft", "known_error": "In our tests on 54 crystals with direct gaps over 1.2 eV, it missed the refractive index measured below the gap by 3% on average, while Abbe numbers were about a quarter too high, and absorption near the edge was often only half the measured."}, "notes": ["The onsets share the error of HSE06's gap. In our tests on nine compounds of Cu with an early transition metal, HSE06 was usually too wide, by 0.3 eV on average, and in two such oxides of Ag it was within 0.25.", "The remaining notes are on the crystal's structure and ground state.", "r²SCAN puts Cu's and Ag's filled d levels too high, so such a compound's gap is typically 0.8 to 1.5 eV too narrow, and can close."], "values": {"refractive_index_at_long_wavelengths": 1.92, "electronic_permittivity": 3.69, "refractive_index_at_589_nm": 1.96, "refractive_index_at_589_nm_by_polarisation": {"along a": 1.98, "along b": 1.98, "along c": 1.92}, "birefringence_at_long_wavelengths": 0.06, "birefringence_at_589_nm": 0.063, "abbe_number": 33, "onset_of_direct_absorption_at_1_per_μm_eV": 4.56, "onset_above_band_gap_eV": 0.81, "onset_of_direct_absorption_at_10_per_μm_eV": 5.16, "direct_absorption_at_589_nm_per_μm": 0, "efficiency_of_an_ideal_solar_cell_0.5_μm_thick_by_direct_absorption_percent": 0.0}, "structure": {"cell": {"a": 7.404, "b": 31.432, "c": 6.29}, "sites": [["Ag", "8d", 0.2204, 0, 0], ["Ag", "8e", 0.25, 0.2328, 0.25], ["Zr", "8e", 0.25, 0.1193, 0.25], ["Se", "8f", 0, 0.0756, 0.6623], ["Se", "8f", 0, 0.182, 0.8721], ["O", "8f", 0, 0.0243, 0.7364], ["O", "8f", 0, 0.2353, 0.9161], ["O", "16g", 0.183, 0.0741, 0.491], ["O", "16g", 0.1823, 0.1685, 0.0259], ["F", "8f", 0, 0.0933, 0.1215], ["F", "8f", 0, 0.1453, 0.3869]], "relaxed_in": "r²SCAN", "starting_structure": "a measured one from the Crystallography Open Database"}, "ground_state": {"method": "r²SCAN", "program": "dft", "energy_above_hull_meV_per_atom": 0, "magnetic_order": "none"}, "notes_on_the_results": {"notes": ["Every transition is moved up by 1.22 eV, which makes the least direct gap 3.75 eV, as in HSE06. That is also its band gap.", "The transition across r²SCAN's least direct gap, at Γ, is forbidden or nearly so: its Kane energy 2|p|²/m is under 0.01 eV. The first transition at that point whose mean Kane energy is 1 eV or more lies 2.04 eV higher.", "Direct absorption that is under 1 per μm, but can still matter in a thick piece, begins at the least direct gap of 3.75 eV.", "Some polarisation reaches 1 per μm at 4.50 eV, and at 4.62 eV all of them do, a spread of 0.12 eV. By axis, it is first reached at 4.56 eV along a, 4.50 eV along b and 4.62 eV along c.", "Up to 11 eV, the mean ε₂, smoothed by 0.1 eV, has a peak of 4.0 at 8.5 eV."]}, "run_times": {"this_property": ["HSE06 single point with band energies (52 atoms, 12 k-points, bands at 4 k-points): 50 s on 32 vCPUs (AMD EPYC).", "r²SCAN single point with independent-particle optics (52 atoms, 32 k-points, 440 bands, k·p interpolation between the k-points): 95 s on 16 vCPUs (AMD EPYC).", "r²SCAN single point with independent-particle optics (52 atoms, 32 k-points, 1 k-point for the optics, 101 empty bands): 33 s on 16 vCPUs (AMD EPYC).", "Together these used 61 vCPU-minutes."]}}